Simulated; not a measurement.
{"formula": "Ca6BiO8", "space_group": "Fm-3m", "property": "band gap", "method": {"name": "HSE06, without phonons or spin–orbit coupling", "program": "dft", "known_error": "In our tests HSE06 left no gap in two magnets that are measured to have one of about 1 eV or more."}, "notes": ["The calculation keeps the crystal's symmetry, so it could miss a gap that needs orbitals or charges to order, or atoms to pair.", "The remaining notes are on the crystal's structure and ground state.", "Without a U, r²SCAN can turn an insulating oxide or halide with moments into a metal.", "r²SCAN can give a metal moments that are too large, or that the real one lacks, and can choose the wrong order."], "caution": "Some of these results are doubtful; see the notes after them.", "structure": {"cell": {"a": 9.632}, "sites": [["Ca", "24d", 0, 0.25, 0.25], ["Bi", "4a", 0, 0, 0], ["O", "8c", 0.25, 0.25, 0.25], ["O", "24e", 0.2325, 0, 0]], "relaxed_in": "r²SCAN", "starting_structure": "a calculated one from the Alexandria database"}, "values": {"band_gap_eV": 0.0, "sizes_of_the_largest_moments_within_atomic_spheres_μB": {"O": 0.13, "Bi": 0.13}}, "ground_state": {"method": "r²SCAN", "program": "dft", "energy_above_hull_meV_per_atom": 51, "band_gap_eV": 0.0, "band_gap_with_spin_orbit_eV": 0.0, "magnetic_order": "ferromagnetic", "kind_of_order_is_decided_in_this_method": false}, "notes_on_the_results": {"notes": ["It isn't counted as a half-metal in HSE06: the majority spin has a gap of 3.60 eV, but the Fermi level lies at or beyond its lower edge.", "HSE06's run for the gap ends with other moments than the ground state's: the net moment per formula unit goes from 0.39 to 0.97 μB.", "The remaining notes are on the crystal's structure and ground state.", "The magnetic order is undecided, since the lowest states are too close to rank with confidence.", "The ground state's Fermi level lies about 1.1 eV above a gap of about 1.3 eV, with 1 electron between them for every 15 atoms, and about 0.4 eV below a gap of about 2.3 eV, with 1 hole between them for every 15 atoms.", "By the formula's charges, its Bi has a partly filled s shell, so in the real crystal those ions may split into two valences, and have no moments. In our tests the lowest forms of BaBiO₃, SrBiO₃ and BiO₂ had two Bi sites and no moments."]}, "run_times": {"this_property": ["HSE06 single point (15 atoms, 4×4×4 k-mesh, spin-polarised): 89 s on 16 vCPUs (AMD EPYC)."]}}